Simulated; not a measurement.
{"formula": "La3AuAl3Ge2", "space_group": "P-62m", "property": "relaxed structure and formation energy", "method": {"name": "r²SCAN", "program": "our DFT code", "known_error": "On alloys and other crystals with few anions or none in our tests, it missed measured formation enthalpies by 0.05 eV per atom and volumes by 1.5% on average. Its competing phases and elements may have used any of our builds. Put on one zero, their energies agreed within 0.13 meV per atom in nine of ten, but about one magnetic run in fifty ended in another state."}, "notes": ["A learned potential took the relaxation's first steps, and DFT finished it. No distortion of lower symmetry was looked for, except any that an order of spins or orbitals brings, so the crystal may be unstable against one.", "The values with spin–orbit coupling rest on a further run, with no atom moved. All the others leave it out. In our tests on six compounds, our DFT code and VASP differed by 0.01 eV per atom on average in the coupling's effect on the formation energy.", "The hull is built from a list of measured and predicted phases of these elements, in the same method. Most of those were relaxed by a learned potential and then loosely by DFT, which in a few left the potential's cell as it was.", "In our tests the cohesive energies of 22 transition metals missed by 0.4 eV per atom on average, and a compound carries its elements' errors in proportion.", "The states at the Fermi level are averaged over about 0.1 eV.", "The formation energy is relative to double hcp La, fcc Au, fcc Al and diamond Ge.", "Our list of phases has no other structure of this formula, so none was compared."], "structure": {"cell": {"a": 7.389, "c": 4.429}, "sites": [["La", "3f", 0.4146, 0, 0], ["Au", "1a", 0, 0, 0], ["Al", "3g", 0.7762, 0, 0.5], ["Ge", "2d", "1/3", "2/3", 0.5]], "relaxed_in": "r²SCAN", "before_relaxation": {"source": "a calculated one from the Alexandria database", "space_group": "P-62m", "cell": {"a": 7.383, "c": 4.451}, "sites": [["La", "3f", 0.4154, 0, 0], ["Au", "1a", 0, 0, 0], ["Al", "3g", 0.7723, 0, 0.5], ["Ge", "2d", "1/3", "2/3", 0.5]]}}, "values": {"formation_energy_eV_per_atom": -0.744, "energy_above_hull_meV_per_atom": 83, "cohesive_energy_eV_per_atom": 4.49, "band_gap_eV": 0.0, "states_at_fermi_level_per_eV_per_atom": 0.48, "unenhanced_sommerfeld_coefficient_mJ_per_K2_per_mol_of_atoms": 1.13, "density_g_per_cm3": 6.66, "volume_Å3_per_atom": 23.27, "magnetic_order": "none", "formation_energy_with_spin_orbit_eV_per_atom": -0.754, "band_gap_with_spin_orbit_eV": 0.0, "states_at_fermi_level_with_spin_orbit_per_eV_per_atom": 0.48, "dimensions_of_bonding": 3, "is_polar": false, "nearest_neighbours_Å": {"Au–Al": 2.76, "Al–Ge": 2.95, "La–Au": 3.06}, "neighbours": {"La": "1 Au at 3.06 Å, 4 Ge at 3.14 Å, 6 Al (4 at 3.46 and 2 at 3.47 Å) and 4 La at 3.85 Å", "Au": "6 Al at 2.76 Å and 3 La at 3.06 Å", "Al": "2 Au at 2.76 Å, 2 Al at 2.86 Å, 2 Ge at 2.95 Å and 6 La (4 at 3.46 and 2 at 3.47 Å)", "Ge": "3 Al at 2.95 Å and 6 La at 3.14 Å"}, "lowest_mixture_of_other_formulas": [{"formula": "LaAlGe", "space_group": "I4_1md", "share_of_atoms": 0.381, "formation_energy_eV_per_atom": -0.803, "structure_is_from": "the Materials Project"}, {"formula": "La2Au3Al5", "space_group": "Ibam", "share_of_atoms": 0.318, "formation_energy_eV_per_atom": -0.779, "structure_is_from": "OQMD"}, {"formula": "La4Ge3", "space_group": "I-43d", "share_of_atoms": 0.222, "formation_energy_eV_per_atom": -0.974, "structure_is_by_analogy": true}, {"formula": "LaAuAl3", "space_group": "I4mm", "share_of_atoms": 0.079, "formation_energy_eV_per_atom": -0.721, "structure_is_from": "the Materials Project"}], "energy_above_that_mixture_meV_per_atom": 83}, "notes_on_the_results": {"notes": ["No lower state came from starting with parallel or opposed spins."]}, "run_times": {"relaxation_and_ground_state": ["The learned potential PET-MAD, first guess at the structure, which DFT may not use (9 atoms): 14 s on 4 vCPUs (AMD EPYC).", "Our DFT code, r²SCAN single point, 9 runs: from 11 s (9 atoms, 200 k-points, light settings) to 49 s (18 atoms, 100 k-points, spin-polarised, light settings) on 4 vCPUs (AMD EPYC), summing to 3.1 min.", "Our DFT code, r²SCAN single point, 3 runs (18 atoms, 144 k-points, spin-polarised, light settings): 23 to 31 s each on 16 vCPUs (AMD EPYC), summing to 82 s.", "Our DFT code, r²SCAN relaxation (9 atoms, 225 k-points, 6 steps): 24 s on 4 vCPUs (AMD EPYC).", "Our DFT code, r²SCAN single point with band energies (9 atoms, 243 k-points, bands at 116 k-points): 15 s on 16 vCPUs (AMD EPYC).", "Our DFT code, r²SCAN single point with density of states (9 atoms, 112 k-points, 896-point k-mesh for the density of states): 20 s on 4 vCPUs (AMD EPYC).", "Our DFT code, r²SCAN+SOC single point with density of states (9 atoms, 112 k-points, 896-point k-mesh for the density of states): 25 s on 16 vCPUs (AMD EPYC).", "Together these used 49 vCPU-minutes."]}}